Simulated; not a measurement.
{"formula": "Rh6In3Sn2B2", "space_group": "P-62m", "property": "electric field gradients and quadrupole couplings", "method": {"name": "r²SCAN", "program": "dft", "known_error": "In our tests on 74 crystals, 83 quadrupole couplings of various elements lay typically 10% from the measured ones, and within 25% four times in five, though small ones can be far off."}, "notes": ["The gradients are for atoms at rest. Vzz is the tensor's principal value of largest size. A coupling is the size of eQVzz/h, for the isotope's tabulated quadrupole moment Q (Stone, IAEA, INDC(NDS)-0833, 2021). A site's number counts its element's sites in the structure's order.", "Spin–orbit coupling is left out, which can move the gradients at and beside In and Sn. In our tests it moved some heavy elements' by next to nothing, and Bi's in Bi₂Se₃ by over half."], "caution": "Some of these results are doubtful; see the notes after them.", "values": {"sites": {"Rh": {"Vzz_1e21_V_per_m2": -7.7, "asymmetry": 0.46}, "In": {"Vzz_1e21_V_per_m2": -16.5, "asymmetry": 0.28, "Vzz_axis": "at right angles to c (towards a neighbouring B)", "isotope": "115In", "quadrupole_coupling_size_MHz": 308, "highest_NQR_line_MHz": 51.1}, "Sn": {"Vzz_1e21_V_per_m2": 10.1, "asymmetry": 0.0}, "B1": {"Vzz_1e21_V_per_m2": -0.12, "asymmetry": 0.0, "isotope": "11B", "quadrupole_coupling_size_MHz": 0.121, "highest_NQR_line_MHz": 0.06}, "B2": {"Vzz_1e21_V_per_m2": 0.04}}}, "structure": {"cell": {"a": 6.567, "c": 5.618}, "sites": [["Rh", "6i", 0.2519, 0, 0.2577], ["In", "3f", 0.5941, 0, 0], ["Sn", "2d", "1/3", "2/3", 0.5], ["B", "1a", 0, 0, 0], ["B", "1b", 0, 0, 0.5]], "relaxed_in": "r²SCAN", "starting_structure": "a calculated one, made by putting other elements into a structure from the Materials Project or the Crystallography Open Database and relaxing it with the learned potential PET-OMat"}, "ground_state": {"method": "r²SCAN", "program": "dft", "energy_above_hull_meV_per_atom": 11, "magnetic_order": "none"}, "notes_on_the_results": {"notes": ["By Löwdin's projections, In's p orbital along the axis of Vzz holds 0.75 electrons, and the two across it 0.61 each on average. These counts move charge from anions to cations, so they compare only between sites with like neighbours, and to about 0.03 electron. In our tests an imbalance of under 0.2 electron followed the gradient poorly.", "At Rh, Sn, B1 and B2, a coarser mesh of k-points may change the gradient by up to a quarter, or by 0.04 × 10²¹ V/m² where it is small.", "At B2 the asymmetry comes out as 0.00, and 11B's coupling and highest NQR line as 0.039 and 0.019 MHz. Only Vzz is given as a value, and it shows only that the gradient is near zero, since in a metal so small a one may be mostly the k-mesh's noise."]}, "run_times": {"this_property": ["r²SCAN single point with electric field gradients (13 atoms, 1,200 k-points): 17 s on 16 vCPUs (AMD EPYC).", "r²SCAN single point with electric field gradients (13 atoms, 576 k-points): 25 s on 4 vCPUs (AMD EPYC).", "r²SCAN single point (13 atoms, 576 k-points): 34 s on 4 vCPUs (AMD EPYC).", "Together these used 8.5 vCPU-minutes."]}}